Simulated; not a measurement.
{"formula": "Sr3Sc4O9", "space_group": "R3", "property": "electric field gradients and quadrupole couplings", "method": {"name": "r²SCAN", "program": "dft", "known_error": "In our tests on 74 crystals, 83 quadrupole couplings of various elements lay typically 10% from the measured ones, and within 25% four times in five, though small ones can be far off."}, "notes": ["The gradients are for atoms at rest. Vzz is the tensor's principal value of largest size. A coupling is the size of eQVzz/h, for the isotope's tabulated quadrupole moment Q (Stone, IAEA, INDC(NDS)-0833, 2021). A site's number counts its element's sites in the structure's order.", "The remaining notes are on the crystal's structure and ground state.", "The gap in r²SCAN is typically 20 to 30% too narrow, by our tests."], "caution": "Some of these results are doubtful; see the notes after them.", "values": {"sites": {"Sr1": {"Vzz_1e21_V_per_m2": 5.88, "asymmetry": 0.0, "isotope": "87Sr", "quadrupole_coupling_size_MHz": 43.4, "highest_NQR_line_MHz": 7.23}, "Sr2": {"Vzz_1e21_V_per_m2": 6.1, "asymmetry": 0.0, "isotope": "87Sr", "quadrupole_coupling_size_MHz": 45.0, "highest_NQR_line_MHz": 7.5}, "Sr3": {"Vzz_1e21_V_per_m2": 9.22, "asymmetry": 0.0, "isotope": "87Sr", "quadrupole_coupling_size_MHz": 68.0, "highest_NQR_line_MHz": 11.3}, "Sc1": {"Vzz_1e21_V_per_m2": -1.93, "asymmetry": 0.0, "Vzz_axis": "along c", "isotope": "45Sc", "quadrupole_coupling_size_MHz": 10.3, "highest_NQR_line_MHz": 2.21}, "Sc2": {"Vzz_1e21_V_per_m2": -3.16, "asymmetry": 0.0, "Vzz_axis": "along c", "isotope": "45Sc", "quadrupole_coupling_size_MHz": 16.8, "highest_NQR_line_MHz": 3.6}, "Sc3": {"Vzz_1e21_V_per_m2": -2.12, "asymmetry": 0.0, "Vzz_axis": "along c", "isotope": "45Sc", "quadrupole_coupling_size_MHz": 11.3, "highest_NQR_line_MHz": 2.42}, "Sc4": {"Vzz_1e21_V_per_m2": -1.54, "asymmetry": 0.0, "Vzz_axis": "along c", "isotope": "45Sc", "quadrupole_coupling_size_MHz": 8.2, "highest_NQR_line_MHz": 1.76}, "O1": {"Vzz_1e21_V_per_m2": -0.78, "asymmetry": 0.43, "isotope": "17O", "quadrupole_coupling_size_MHz": 0.483, "highest_NQR_line_MHz": 0.14}, "O2": {"Vzz_1e21_V_per_m2": -1.06, "asymmetry": 0.28, "isotope": "17O", "quadrupole_coupling_size_MHz": 0.653, "highest_NQR_line_MHz": 0.193}, "O3": {"Vzz_1e21_V_per_m2": -1.24, "asymmetry": 0.81, "isotope": "17O", "quadrupole_coupling_size_MHz": 0.765, "highest_NQR_line_MHz": 0.209}}}, "structure": {"cell": {"a": 5.671, "c": 23.6}, "sites": [["Sr", "3a", 0, 0, 0], ["Sr", "3a", 0, 0, 0.1686], ["Sr", "3a", 0, 0, 0.5774], ["Sc", "3a", 0, 0, 0.3029], ["Sc", "3a", 0, 0, 0.4276], ["Sc", "3a", 0, 0, 0.7415], ["Sc", "3a", 0, 0, 0.8669], ["O", "9b", 0.0127, 0.5733, 0.0294], ["O", "9b", 0.1068, 0.3347, 0.9182], ["O", "9b", 0.1151, 0.7735, 0.4763]], "relaxed_in": "r²SCAN", "starting_structure": "a calculated one from the Alexandria database"}, "ground_state": {"method": "r²SCAN", "program": "dft", "energy_above_hull_meV_per_atom": 39, "magnetic_order": "none"}, "notes_on_the_results": {"notes": ["Where the asymmetry is near 1, Vzz's sign and axis say little."]}, "run_times": {"this_property": ["r²SCAN single point with electric field gradients (16 atoms, 196 k-points): 18 s on 4 vCPUs (AMD EPYC)."]}}